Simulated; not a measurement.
{"property": "core-level binding energies and their shifts (XPS)", "surface": "bare W(110)", "species": "Ru(EtCp)2 (bis(ethylcyclopentadienyl)ruthenium), adsorbed whole. Its Ru is bonded to 4 W of the surface; 3 of its C are each bonded to 1 W of the surface; 1 of its C is bonded to 3 W of the surface; 1 of its C is bonded to 2 W of the surface. Within the adsorbate 4 Ru–C bonds opened.", "structure_from": "r²SCAN+rVV10 in our DFT code relaxed it, after a search with a learned potential. It's the lowest structure found in which the adsorbate stays whole, and its reactions, which may lead lower, weren't searched for. In that functional it lies at -4.47 eV from the clean slab and the free adsorbate.", "series": ["Core levels after adsorption of compounds of Ru on bare W(110), changing the ligands", "Core levels after adsorption of Ru(EtCp)2 on the close-packed faces of bare metals, changing the metal", "Core levels after adsorption of Ru(EtCp)2 on the metals, nitrides and oxides that meet in selective deposition, changing the surface"], "slab": "The slab was cut from the bulk crystal, with 4 atomic layers. The lowest 2 are held at the bulk's places. Here its cell has 64 W, Ru, 14 C and 18 H in all, on 1.13 nm², which makes 0.88 of the added species per nm².", "definition": "A binding energy is the energy that takes one electron out of that atom's core shell, with the other electrons relaxed and the nuclei held, as in the main line of an X-ray photoelectron spectrum (XPS). It counts from the Fermi level. For a shift from a gas, the clean face's work function is added. A shift is this line less the other, so that a positive one is a higher binding energy. Its initial-state part is the change in the depth of the shell's Kohn–Sham level without a hole, and its final-state part is the rest, which is negative where the hole is better screened. Satellites, multiplets and vibrations are left out.", "method": "Plane-wave PAW DFT in VASP 6.6.1, in r²SCAN, RPBE and PBEsol, all on that one structure, with a cutoff of 450 eV, real-space projectors, Gaussian smearing of 0.15 eV, a Γ-centred 3×3 mesh, and the Coulomb kernel cut off across the vacuum. The PAW files are W_sv_GW, Ru, C and H. Each energy is the difference of two self-consistent total energies, with and without the hole (ΔSCF). The hole is spherical and has no spin, and the rest of the core is frozen. The runs have no spin. The electron goes to the Fermi level. Our own classical correction, for a charge and its mirror image with the calculated dipole, takes out the repulsion of the hole's periodic images. Charges are Bader's, from critic2, and count the hole's own. They're only a rough guide to a shift, since a hole makes its atom's basin swell, and the border between two atoms of one element moves easily. So a species' gain of Bader electrons overstates what the hole draws from the slab, most of all where its atom is bonded to the surface. A bond here is a distance within about 0.4 Å of the sum of two covalent radii.", "scale": "The calculation gives only differences, so each functional is made to match one measured line of each element, which no shift depends on: Ru 3d5/2 at 280 eV from the Fermi level in ruthenium (as given by the X-Ray Data Booklet); C 1s at 290.84 eV in CH4 gas (as given by Wang and Chong, 2025); W 4f7/2 at 31.4 eV from the Fermi level in tungsten (as given by the X-Ray Data Booklet).", "known_errors": "Our lab check was on faces of metals, clean and with atoms or small molecules. r²SCAN missed 19 measured shifts of the substrate's own top atoms by 0.07 eV on average, or 20% of their mean size (RPBE by 0.06 eV and PBEsol by 0.06 eV), and by 0.1 at most, and had the right sign in 15 of the 15 of 0.2 eV or more. It missed 34 binding energies by 0.20 eV on average, or 0.05% (RPBE by 0.26 eV and PBEsol by 0.27 eV), and by 0.7 at most. In a change of those from one species or surface to another it missed by 0.29 eV, or 23% of the changes' mean size. That met our own marks. It had no case like this one, with such a species on this sort of substrate, so these values' errors may be larger. A transition metal's own line in a compound is less sure: r²SCAN missed 6 measured shifts of Ti, Cr, Fe and Co between gases by 0.45 eV on average, or 18% (HSE06 by 0.30 eV). The scale of Ru is set in a metallic crystal, and carries over to other materials less well. On such scales r²SCAN's binding energies of gases were off from measurements by -0.1 to +0.1 eV for Sn, -1.2 to -0.3 eV for Ti, -1.1 to -0.3 eV for Cr, +0.3 to +0.4 eV for Fe and +0.2 to +0.9 eV for Co (at most 0.3%), and no other element was tested. A distance between such a line and another element's has that error too, and shifts between like compounds should be surer. On the molecules by which we chose the PAW files, r²SCAN's shifts differed on average from those of all-electron PySCF, whose whole core relaxes, by 0.34 eV for Ru (5%; 3 molecules; 0.07 eV in the final-state part alone), 0.05 eV for C (1%; 10 molecules; 0.03 eV in the final-state part alone) and 0.07 eV for W (1%; 4 molecules; 0.03 eV in the final-state part alone). In tests on Al, Cu or Ru, a line moved by 0.02 eV on average and 0.07 at most with the holes twice as far apart, at the same coverage (6 holes, in PBEsol); by 0.01 eV on average and 0.02 at most with a finer k-mesh (6 holes, in PBEsol); by 0.04 eV on average and 0.14 at most with a cutoff of 600 eV and exact projectors (6 holes, in r²SCAN). At the top of a tall species the holes' distance moved one by 0.11 eV. No thicker slab of a metal was tested. No shift of a surface species from a free molecule was checked against measurements, and such a one also has the error of the face's vacuum level. The lines are for this coverage, and include the field of the species in the other cells. In three PBEsol tests outside metals, a quarter of the coverage moved a line by 0.14 to 0.37 eV, or 14 to 27% of the species' change to the vacuum level. A line also depends on its structure: bonds 0.02 Å shorter moved one molecule's Hf 4f by 0.22 eV.", "doubts_on_the_structure": ["It counts as whole, but has 4 Ru–C bonds stretched by over 18%, and so has gone part of the way to a reaction."], "not_calculated": "The lines of 3 further sorts of atom in or beside the species.", "substrate": {"about": "Its own lines are of a hole in a supercell of 64 atoms of the bulk crystal, at the slab's calculated lattice. The scales' crystals have lattices of their own, so even a pure metal's line can differ a little from the one that sets its scale.", "binding_energy_eV": {"W 4f7/2": {"r²SCAN": 31.39, "RPBE": 31.39, "PBEsol": 31.39}}, "clean_face's_work_function_eV": {"r²SCAN": 4.92, "RPBE": 4.68, "PBEsol": 4.92}, "work_function_with_the_species_in_r²SCAN_eV": 3.64}, "lines": [{"line": "Ru 3d5/2", "atom": "Ru1", "which_is": "Ru in Ru(EtCp)2, bonded to 6 C, and to 4 W of the surface", "atoms_like_it_with_itself": 1, "bond_lengths_ang": {"C": [2.24, 2.26, 2.26, 2.29, 2.29, 2.34], "surface W": [2.52, 2.57, 2.94, 3.04]}, "height_over_the_clean_face's_outermost_heavy_atom_ang": 2.1, "binding_energy_eV": {"r²SCAN": 279.99, "RPBE": 279.96, "PBEsol": 279.94}, "shifts": [{"from": "free Ru(EtCp)2's Ru bonded to 10 C", "eV": {"r²SCAN": -0.57, "RPBE": -0.73, "PBEsol": -0.57}, "initial-state_part_in_r²SCAN_eV": 2.21, "final-state_part_in_r²SCAN_eV": -2.78}], "in_r²SCAN": {"bader_charge_without_and_with_the_hole_e": [-0.05, -0.3], "species'_gain_of_bader_electrons_with_the_hole": 1.07, "correction_for_the_hole's_images_already_included_eV": 0.0}}, {"line": "C 1s", "atom": "C2", "which_is": "C in Ru(EtCp)2, bonded to H and 2 C, and to 3 W of the surface", "atoms_like_it_with_itself": 1, "bond_lengths_ang": {"H": [1.11], "C": [1.48, 1.56], "surface W": [2.39, 2.41, 2.48]}, "height_over_the_clean_face's_outermost_heavy_atom_ang": 1.8, "binding_energy_eV": {"r²SCAN": 284.54, "RPBE": 284.62, "PBEsol": 284.75}, "shifts": [{"from": "free Ru(EtCp)2's C bonded to H, 2 C and Ru (the one at 289.86 eV in r²SCAN, 1.43, 1.43 and 2.18 Å from its heavy neighbours)", "eV": {"r²SCAN": -0.4, "RPBE": -0.49, "PBEsol": -0.33}, "initial-state_part_in_r²SCAN_eV": 2.18, "final-state_part_in_r²SCAN_eV": -2.58}], "in_r²SCAN": {"bader_charge_without_and_with_the_hole_e": [-0.46, -1.19], "species'_gain_of_bader_electrons_with_the_hole": 0.83, "correction_for_the_hole's_images_already_included_eV": 0.0}}, {"line": "C 1s", "atom": "C3", "which_is": "C in Ru(EtCp)2, bonded to H and 2 C, and to 2 W of the surface", "atoms_like_it_with_itself": 1, "bond_lengths_ang": {"H": [1.09], "C": [1.47, 1.5], "surface W": [2.42, 2.47]}, "height_over_the_clean_face's_outermost_heavy_atom_ang": 2.1, "binding_energy_eV": {"r²SCAN": 284.34, "RPBE": 284.39, "PBEsol": 284.5}, "shifts": [{"from": "free Ru(EtCp)2's C bonded to H, 2 C and Ru (the one at 289.77 eV in r²SCAN, 1.43, 1.43 and 2.18 Å from its heavy neighbours)", "eV": {"r²SCAN": -0.52, "RPBE": -0.63, "PBEsol": -0.49}, "initial-state_part_in_r²SCAN_eV": 1.98, "final-state_part_in_r²SCAN_eV": -2.5}], "in_r²SCAN": {"bader_charge_without_and_with_the_hole_e": [-0.33, -1.22], "species'_gain_of_bader_electrons_with_the_hole": 0.84, "correction_for_the_hole's_images_already_included_eV": 0.0}}, {"line": "C 1s", "atom": "C4", "which_is": "C in Ru(EtCp)2, bonded to H and 2 C, and to W of the surface", "atoms_like_it_with_itself": 1, "bond_lengths_ang": {"H": [1.08], "C": [1.47, 1.48], "surface W": [2.1]}, "height_over_the_clean_face's_outermost_heavy_atom_ang": 2.2, "binding_energy_eV": {"r²SCAN": 283.8, "RPBE": 283.84, "PBEsol": 283.96}, "shifts": [{"from": "free Ru(EtCp)2's C bonded to H, 2 C and Ru (the one at 289.88 eV in r²SCAN, 1.43, 1.43 and 2.18 Å from its heavy neighbours)", "eV": {"r²SCAN": -1.16, "RPBE": -1.28, "PBEsol": -1.13}, "initial-state_part_in_r²SCAN_eV": 1.37, "final-state_part_in_r²SCAN_eV": -2.53}], "in_r²SCAN": {"bader_charge_without_and_with_the_hole_e": [-0.2, -1.2], "species'_gain_of_bader_electrons_with_the_hole": 0.88, "correction_for_the_hole's_images_already_included_eV": 0.0}}, {"line": "C 1s", "atom": "C5", "which_is": "C in Ru(EtCp)2, bonded to 3 C, and to W of the surface", "atoms_like_it_with_itself": 1, "bond_lengths_ang": {"C": [1.5, 1.52, 1.54], "surface W": [2.2]}, "height_over_the_clean_face's_outermost_heavy_atom_ang": 2.2, "binding_energy_eV": {"r²SCAN": 283.8, "RPBE": 283.87, "PBEsol": 284.02}, "shifts": [{"from": "free Ru(EtCp)2's C bonded to 3 C and Ru", "eV": {"r²SCAN": -1.25, "RPBE": -1.34, "PBEsol": -1.19}, "initial-state_part_in_r²SCAN_eV": 1.25, "final-state_part_in_r²SCAN_eV": -2.5}], "in_r²SCAN": {"bader_charge_without_and_with_the_hole_e": [-0.22, -1.07], "species'_gain_of_bader_electrons_with_the_hole": 0.89, "correction_for_the_hole's_images_already_included_eV": -0.01}}, {"line": "C 1s", "atom": "C6", "which_is": "C in Ru(EtCp)2, bonded to H, 2 C and Ru, and to W of the surface", "atoms_like_it_with_itself": 1, "bond_lengths_ang": {"H": [1.09], "C": [1.54, 1.56], "Ru": [2.29], "surface W": [2.26]}, "height_over_the_clean_face's_outermost_heavy_atom_ang": 2.3, "binding_energy_eV": {"r²SCAN": 284.17, "RPBE": 284.26, "PBEsol": 284.41}, "shifts": [{"from": "free Ru(EtCp)2's C bonded to H, 2 C and Ru (the one at 289.76 eV in r²SCAN, 1.43, 1.43 and 2.18 Å from its heavy neighbours)", "eV": {"r²SCAN": -0.67, "RPBE": -0.74, "PBEsol": -0.57}, "initial-state_part_in_r²SCAN_eV": 1.75, "final-state_part_in_r²SCAN_eV": -2.42}], "in_r²SCAN": {"bader_charge_without_and_with_the_hole_e": [-0.33, -1.08], "species'_gain_of_bader_electrons_with_the_hole": 0.87, "correction_for_the_hole's_images_already_included_eV": -0.01}}, {"line": "C 1s", "atom": "C7", "which_is": "C in Ru(EtCp)2, bonded to H, 2 C and Ru", "atoms_like_it_with_itself": 4, "bond_lengths_ang": {"H": [1.08], "C": [1.42, 1.43], "Ru": [2.29]}, "height_over_the_clean_face's_outermost_heavy_atom_ang": 4.3, "doubt": "The hole draws much of an electron from the slab, although it lies over 4 Å above the surface. That state may be weak in a spectrum, whose main line would then lie higher.", "binding_energy_eV": {"r²SCAN": 284.6, "RPBE": 284.59, "PBEsol": 284.68}, "shifts": [{"from": "free Ru(EtCp)2's C bonded to H, 2 C and Ru (the one at 289.77 eV in r²SCAN, 1.43, 1.43 and 2.18 Å from its heavy neighbours)", "eV": {"r²SCAN": -0.25, "RPBE": -0.43, "PBEsol": -0.31}, "initial-state_part_in_r²SCAN_eV": 1.75, "final-state_part_in_r²SCAN_eV": -2.0}], "in_r²SCAN": {"bader_charge_without_and_with_the_hole_e": [-0.15, -1.26], "species'_gain_of_bader_electrons_with_the_hole": 0.83, "range_of_the_like_atoms'_initial-state_shifts_from_this_one_eV": [-0.04, 0.08], "correction_for_the_hole's_images_already_included_eV": -0.04}}, {"line": "C 1s", "atom": "C8", "which_is": "C in Ru(EtCp)2, bonded to 3 C and Ru", "atoms_like_it_with_itself": 1, "bond_lengths_ang": {"C": [1.42, 1.43, 1.49], "Ru": [2.34]}, "height_over_the_clean_face's_outermost_heavy_atom_ang": 3.6, "binding_energy_eV": {"r²SCAN": 284.71, "RPBE": 284.68, "PBEsol": 284.8}, "shifts": [{"from": "free Ru(EtCp)2's C bonded to 3 C and Ru", "eV": {"r²SCAN": -0.33, "RPBE": -0.52, "PBEsol": -0.4}, "initial-state_part_in_r²SCAN_eV": 1.77, "final-state_part_in_r²SCAN_eV": -2.1}], "in_r²SCAN": {"bader_charge_without_and_with_the_hole_e": [-0.1, -1.21], "species'_gain_of_bader_electrons_with_the_hole": 0.8, "correction_for_the_hole's_images_already_included_eV": -0.02}}, {"line": "W 4f7/2", "atom": "W9", "which_is": "surface W bonded to 10 W, and to 3 C of the species", "atoms_like_it_with_itself": 1, "bond_lengths_ang": {"W": "2.74 to 3.17", "species C": [2.1, 2.41, 2.42]}, "height_over_the_clean_face's_outermost_heavy_atom_ang": 0.1, "binding_energy_eV": {"r²SCAN": 31.28, "RPBE": 31.28, "PBEsol": 31.28}, "shifts": [{"from": "the substrate's own line", "eV": {"r²SCAN": -0.11, "RPBE": -0.11, "PBEsol": -0.11}, "initial-state_part_in_r²SCAN_eV": -0.07, "final-state_part_in_r²SCAN_eV": -0.04}], "in_r²SCAN": {"bader_charge_without_and_with_the_hole_e": [0.39, -0.21], "correction_for_the_hole's_images_already_included_eV": 0.0}}, {"line": "W 4f7/2", "atom": "W10", "which_is": "surface W bonded to 10 W, and to 2 C and Ru of the species", "atoms_like_it_with_itself": 1, "bond_lengths_ang": {"W": "2.71 to 3.22", "species C": [2.26, 2.48], "species Ru": [2.52]}, "height_over_the_clean_face's_outermost_heavy_atom_ang": 0.1, "binding_energy_eV": {"r²SCAN": 31.55, "RPBE": 31.54, "PBEsol": 31.54}, "shifts": [{"from": "the substrate's own line", "eV": {"r²SCAN": 0.16, "RPBE": 0.15, "PBEsol": 0.15}, "initial-state_part_in_r²SCAN_eV": 0.22, "final-state_part_in_r²SCAN_eV": -0.06}], "in_r²SCAN": {"bader_charge_without_and_with_the_hole_e": [0.42, -0.17], "correction_for_the_hole's_images_already_included_eV": 0.0}}, {"line": "W 4f7/2", "atom": "W11", "which_is": "surface W bonded to 10 W, and to 2 C of the species", "atoms_like_it_with_itself": 1, "bond_lengths_ang": {"W": "2.72 to 3.24", "species C": [2.2, 2.47]}, "height_over_the_clean_face's_outermost_heavy_atom_ang": 0.1, "binding_energy_eV": {"r²SCAN": 31.19, "RPBE": 31.19, "PBEsol": 31.19}, "shifts": [{"from": "the substrate's own line", "eV": {"r²SCAN": -0.2, "RPBE": -0.2, "PBEsol": -0.2}, "initial-state_part_in_r²SCAN_eV": -0.07, "final-state_part_in_r²SCAN_eV": -0.13}], "in_r²SCAN": {"bader_charge_without_and_with_the_hole_e": [0.31, -0.29], "correction_for_the_hole's_images_already_included_eV": 0.0}}, {"line": "W 4f7/2", "atom": "W12", "which_is": "surface W bonded to 10 W, and to C of the species", "atoms_like_it_with_itself": 1, "bond_lengths_ang": {"W": "2.68 to 3.17", "species C": [2.39]}, "height_over_the_clean_face's_outermost_heavy_atom_ang": 0.0, "binding_energy_eV": {"r²SCAN": 31.17, "RPBE": 31.18, "PBEsol": 31.19}, "shifts": [{"from": "the substrate's own line", "eV": {"r²SCAN": -0.22, "RPBE": -0.21, "PBEsol": -0.2}, "initial-state_part_in_r²SCAN_eV": -0.08, "final-state_part_in_r²SCAN_eV": -0.14}], "in_r²SCAN": {"bader_charge_without_and_with_the_hole_e": [0.13, -0.45], "correction_for_the_hole's_images_already_included_eV": 0.0}}], "agreement_of_the_functionals": {"shifts_whose_sign_they_agree_on": 12, "shifts_whose_sign_they_disagree_on": 0, "their_mean_span": "0.11 eV, or 23% of the shifts' mean size"}, "clean_face's_top_atoms'_binding_energies_in_r²SCAN_eV": ["W bonded to 10 W, 0.0 Å deep: 31.16", "W bonded to 14 W, 2.2 Å deep: 31.40"], "structure": {"about": "In Å, with z along the outward normal. The atoms with lines are numbered, and the rest of the species and the slab's nearest atoms follow.", "cell_ang": [[10.951, 0.0, 0.0], [-3.65, 10.325, 0.0], [0.0, 0.0, 22.0]], "atoms": ["Ru1 0.00 0.00 0.00", "C2 2.46 2.31 -0.24", "C3 1.46 4.41 -0.01", "C4 2.75 3.72 0.09", "C5 0.33 3.44 0.15", "C6 0.99 2.05 0.22", "C7 -0.63 0.08 2.20", "C8 -1.58 -0.74 1.55", "W9 2.75 3.93 -2.00", "W10 0.91 1.35 -1.93", "W11 -0.02 3.99 -1.95", "W12 3.67 1.33 -2.05", "C -0.68 3.80 1.23", "C -2.09 3.26 1.08", "H 1.07 1.73 1.26", "H -0.27 3.45 2.20", "H -0.73 4.89 1.30", "H -2.64 3.83 0.31", "H -2.67 3.38 1.99", "H -2.11 2.20 0.79", "H 1.35 5.41 0.40", "H 3.52 4.01 0.80", "H 3.20 1.58 0.15", "C -3.07 -0.57 1.54", "C -3.80 -1.75 2.17", "C -0.86 -1.84 1.00", "C 0.52 -1.71 1.35", "C 0.66 -0.52 2.09", "H -0.86 1.01 2.71", "H -3.33 0.37 2.04", "H -3.42 -0.45 0.50", "H -3.51 -1.89 3.21", "H -3.59 -2.67 1.63", "H -4.88 -1.58 2.13", "H -1.30 -2.70 0.50", "H 1.31 -2.41 1.09", "H 1.59 -0.13 2.49", "W -2.75 3.89 -2.04", "W -0.96 -1.27 -2.02", "W 2.70 0.06 -4.21", "W 4.54 2.64 -4.22", "W 4.50 -1.23 -2.06", "W 6.37 1.33 -2.08", "W -3.68 -1.25 -2.08", "W 1.80 -1.21 -1.99", "W -0.95 6.54 -2.08", "W 3.64 5.22 -4.25", "W 5.49 3.91 -2.07", "W 1.80 2.64 -4.24", "W 0.91 5.23 -4.23", "W 1.79 6.53 -2.08", "W -1.84 1.31 -2.04", "W -0.92 2.62 -4.20", "W -0.02 0.04 -4.21", "W 5.45 0.05 -4.23", "W -3.66 6.50 -2.09", "W 4.54 6.49 -2.12", "W -1.83 5.19 -4.22"]}, "run_times": ["the ground state of a slab in VASP, in PBEsol and then RPBE and then r²SCAN (97 atoms): 5,697 s on 16 vCPUs (AMD EPYC).", "a core hole of a slab in VASP, in PBEsol and then RPBE and then r²SCAN, 12 runs (97 atoms): 4,312 to 15,416 s each on 16 vCPUs (AMD EPYC, Intel Xeon)."]}